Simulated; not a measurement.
{"formula": "Sc4Zn2In5", "space_group": "P2/m", "property": "plasma frequency and Fermi velocity", "method": {"name": "r²SCAN", "program": "The DFT code and BoltzTraP2 26.3.1", "known_error": "In our tests on 28 metals, its plasma frequencies missed the measured ones by 13% in the median and were mostly too high, most of all in the magnets Fe and FeSn, at 1.7 and 2.6 times the measured."}, "notes": ["BoltzTraP2 interpolated the bands from 1720 irreducible k-points. The sums over the Fermi surface are at 300 K, without spin–orbit coupling. The plasma frequency is Drude's, unscreened. All electrons are taken to have one mean free path λ, which isn't calculated. Correlations that make electrons heavier are left out.", "These are the figures of the magnetic order that is given, and can change much with that order."], "caution": "The crystal's structure or ground state is in some doubt; see the notes after the results.", "values": {"plasma_frequency_eV": 3.78, "rms_fermi_velocity_1e5_m_per_s": 4.38, "resistivity_times_mean_free_path_1e-16_ohm_m2": 16.1, "lowest_plasma_frequency_eV": 2.99, "highest_plasma_frequency_eV": 4.67, "resistivity_times_mean_free_path_along_best_axis_1e-16_ohm_m2": 11.5, "resistivity_times_mean_free_path_along_worst_axis_1e-16_ohm_m2": 23.2, "spin_polarisation_of_current_percent": -10}, "structure": {"cell": {"a": 7.524, "b": 3.382, "c": 9.246, "beta": 93.97}, "sites": [["Sc", "2m", 0.2651, 0, 0.5729], ["Sc", "2m", 0.3089, 0, 0.1385], ["Zn", "2n", 0.4276, 0.5, 0.373], ["In", "1b", 0, 0.5, 0], ["In", "2n", 0.0509, 0.5, 0.3306], ["In", "2n", 0.3465, 0.5, 0.8553]], "relaxed_in": "r²SCAN", "starting_structure": "a calculated one from the Alexandria database"}, "ground_state": {"method": "r²SCAN", "program": "dft", "energy_above_hull_meV_per_atom": 37, "magnetic_order": "ferromagnetic", "kind_of_order_is_decided_in_this_method": false}, "notes_on_the_results": {"notes": ["The plasma frequency is 4.67 eV along b, 3.47 at 7° from the normal to the bc plane and 2.99 at 7° from c, with a root mean square of 3.78.", "The resistivity times λ is 11.5 × 10⁻¹⁶ Ω m² along b, 17.8 at 8° from the normal to the bc plane and 23.2 at 8° from c, with a harmonic mean of 16.1.", "The mean plasma frequency is 2.53 eV for the majority spin and 2.81 eV for the minority spin, which add in squares. In these sums the two spins have 0.32 and 0.29 states per eV and atom, with root-mean-square velocities of 4.05 and 4.73 × 10⁵ m/s. With one relaxation time, the current's spin polarisation is 10%, in favour of the minority spin.", "The remaining notes are on the crystal's structure and ground state.", "The magnetic order is undecided, since the lowest states are too close to rank with confidence. DFT often gives a metal weak moments that the real one lacks, so this one's may not be real."]}, "run_times": {"this_property": ["r²SCAN single point with band energies, 8 runs (11 atoms, 360 k-points, spin-polarised): from 38 s (bands at 88 k-points) to 68 s (bands at 860 k-points) on 16 vCPUs (AMD EPYC), summing to 6.9 min.", "BoltzTraP2, band interpolation and Boltzmann transport, 4 runs (11 atoms, 16 bands): from 4 s (88 irreducible k-points) to 18 s (1,720 irreducible k-points) on 4 vCPUs (AMD EPYC), summing to 37 s.", "Together these used 1.9 vCPU-hours."]}}